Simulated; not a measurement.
{"formula": "K3CePa3Se8", "space_group": "R-3m", "property": "magnetic ground state among collinear orders", "method": {"name": "r²SCAN+rVV10", "program": "dft", "known_error": "On compounds of Ce, Yb and the actinides in our tests, it told rightly whether a magnet has a net moment or is an antiferromagnet in 29 of 41, and gave moments to 30 of 43 that have no magnetic order. Its competing phases and elements may have used any of our builds. Put on one zero, their energies agreed within 0.13 meV per atom in nine of ten, but about one magnetic run in fifty ended in another state."}, "notes": ["The moments are spins alone, and a site's is that within a sphere whose radius is about 0.4 of its atom's shortest bond.", "The values with spin–orbit coupling rest on a further run, with no atom moved and the spins started along c. All the others leave it out. A small change in Ce's spin doesn't show that the coupling matters little.", "The polarisation is averaged over about 0.1 eV.", "Few compounds of Pa have been made, so a missing competing phase is likelier than usual.", "r²SCAN leaves the 4f electron of trivalent Ce at the Fermi level, which can make an insulator a metal. A partly filled 4f shell has several states in r²SCAN, and a calculation can end in one that is up to 0.1 eV per atom above the lowest.", "A partly filled 5f shell has several states in r²SCAN, and a calculation can end in one that is up to 0.1 eV per atom above the lowest, with another gap and another ranking of the magnetic orders.", "The moments on protactinium are the spins alone, without the orbital moment, which opposes the spin and is usually as large or larger. The real moments on protactinium, and their order, may be quite different, or they may vanish.", "r²SCAN+rVV10 can give a metal moments that are too large, or that the real one lacks, and can choose the wrong order.", "The moment on Ce is the spin alone, without the orbital moment, which opposes the spin and is usually larger."], "caution": "Some of these results are doubtful; see the notes after them.", "structure": {"cell": {"a": 8.426, "c": 23.007}, "sites": [["K", "9d", 0.5, 0, 0.5], ["Ce", "3a", 0, 0, 0], ["Pa", "9e", 0.5, 0, 0], ["Se", "6c", 0, 0, 0.2618], ["Se", "18h", 0.1628, 0.8372, 0.596]], "relaxed_in": "r²SCAN+rVV10", "starting_structure": "a calculated one from the Alexandria database"}, "values": {"magnetic_order": "ferromagnetic", "kind_of_order_is_decided_in_this_method": true, "net_moment_μB_per_formula_unit": 6.0, "magnetisation_T": 0.15, "site_moments_μB": {"Ce": 1.05, "Pa": 1.26}, "spin_polarisation_at_fermi_level_percent": 100, "whole_band_gap_of_the_insulating_spin_eV": 2.66, "with_spin_orbit": {"sizes_of_spin_moments_μB": {"Ce": 1.05, "Pa": 1.15}, "net_spin_moment_μB_per_formula_unit": 5.76}, "without_it_on_the_same_k_points": {"sizes_of_spin_moments_μB": {"Ce": 1.06, "Pa": 1.26}, "net_spin_moment_μB_per_formula_unit": 6.0}, "list_of_orders": [{"order": "parallel spins with another filling of the orbitals", "energy_meV_per_magnetic_atom": -48}, {"order": "spins opposed in none of the Pa–Pa pairs at 4.21 Å, half of the Ce–Pa pairs at 4.21 Å and half at 8.05 Å", "energy_meV_per_magnetic_atom": -19.8}, {"order": "spins opposed in none of the Pa–Pa pairs at 4.21 Å, none of the Ce–Pa pairs at 4.21 Å and all at 8.05 Å", "energy_meV_per_magnetic_atom": -2.2}, {"order": "parallel spins", "energy_meV_per_magnetic_atom": 0}]}, "ground_state": {"method": "r²SCAN+rVV10", "program": "dft", "energy_above_hull_meV_per_atom": 63}, "notes_on_the_results": {"notes": ["By their coarse meshes of k-points, the list's energies can be several meV off.", "This is the lowest state found from eight collinear starts. The list's distances and energies, per Ce or Pa atom, are from rougher runs with fewer k-points, on the structure relaxed from parallel spins. With the two compared states relaxed and with the full k-points, the lowest of them no longer lies lower. The list leaves out further states, from +6.2 up.", "It is a half-metal, with its gap in the minority spin. r²SCAN puts the filled 5f levels of protactinium too high and the empty ones too low, which can close a gap, and then makes its magnetic order and spin polarisation unreliable.", "Spin–orbit coupling takes the ground state's density of states at the Fermi level from 0.47 to 0.61 per eV per atom."]}}